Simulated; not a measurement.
{"formula": "YbS", "space_group": "Fm-3m", "property": "the optical frequencies, with the atoms that move in each", "method": {"name": "lattice dynamics at Γ, starting from the crystal as relaxed in r²SCANh", "program": "our DFT code", "run_in": "r²SCANh", "as_run": ["Our DFT code calculated the vibrations at Γ from displacements in r²SCANh, for the relaxed crystal. No second code here has checked a metal's vibrations in a hybrid."], "in_general": "The harmonic frequencies at the zone centre of the primitive cell are calculated in the ground state's own method and magnetic order, for a metal or an insulator. They leave out the longitudinal shift, anharmonicity and the rest of the zone, so they can't show that a crystal is stable. Against 15 or more crystals' measurements, r²SCAN's and HSE06's highest frequency was typically 2 or 3% off, more if soft. Our DFT code gives the force constants, or VASP the forces on displaced atoms, from which our own scripts take them. The scripts impose the crystal's symmetry and the acoustic sum rule, and find the modes."}, "notes": ["Our DFT code calculated the vibrations at Γ from displacements in r²SCANh, for the relaxed crystal. No second code here has checked a metal's vibrations in a hybrid."], "values": {"lowest_optical_vibration_at_Γ_in_cm⁻¹": 201, "highest_vibration_at_Γ_without_the_longitudinal_shift_in_cm⁻¹": 201}, "structure": {"cell": {"a": 5.629}, "sites": [["Yb", "4a", 0, 0, 0], ["S", "4b", 0.5, 0.5, 0.5]], "relaxed_in": "r²SCANh", "starting_structure": "a measured one from the Crystallography Open Database"}, "notes_on_the_results": {"notes": ["Optical vibrations at Γ in cm⁻¹: 201 (×3). Its kinetic energy is 84% S and 16% Yb.", "Each element's frequency in cm⁻¹, if one of its atoms moved in every primitive cell, all in step, with the other atoms held, as a root mean square over sites and directions: Yb 79 and S 185. That leaves out the forces between an atom and its own copies, the nearest 4.0 Å away, so an atom that moved alone could be far faster. The root mean square of all the frequencies at Γ, with the three acoustic ones as zero, is 142 cm⁻¹."]}, "run_times": {"this_calculation": ["Our DFT code, r²SCANh finite-difference Γ-point phonons with their ground state (2 atoms, 17×17×17 k-mesh): 2.6 min on 32 vCPUs (AMD EPYC)."]}}